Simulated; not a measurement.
{"formula": "LiZnP", "space_group": "F-43m", "property": "relaxed structure and ground state", "method": {"name": "revPBE", "program": "dft", "in_general": "The crystal is relaxed with density functional theory in a plane-wave PAW code, using revPBE, a GGA functional, with spin. DFT starts from a learned potential's guess (PET-MAD or PET-OMat) where that lies near the starting structure, and from the starting structure too where the guess goes far. A few collinear magnetic orders are tried wherever a moment survives, and the relaxation keeps the starting symmetry unless such an order lowers it. All this is at 0 K, for perfectly ordered crystals, without zero-point energy, spin–orbit coupling, a Hubbard U or long-range dispersion forces."}, "values": {"volume_Å3_per_atom": 16.26, "density_g_per_cm3": 3.52, "formation_energy_eV_per_atom": -0.555, "band_gap_eV": 1.44, "least_direct_gap_eV": 1.46, "magnetic_order": "none"}, "structure": {"cell": {"a": 5.8}, "sites": [["Li", "4a", 0, 0, 0], ["Zn", "4b", 0.5, 0.5, 0.5], ["P", "4c", 0.25, 0.25, 0.25]], "relaxed_in": "revPBE", "starting_structure": "a measured one from the Crystallography Open Database", "before_relaxation": {"space_group": "F-43m", "cell": {"a": 5.779}, "sites": [["Li", "4a", 0, 0, 0], ["Zn", "4b", 0.5, 0.5, 0.5], ["P", "4c", 0.25, 0.25, 0.25]]}}, "measured": ["Measured at an unlisted temperature: a = 5.779 Å (Monatshefte für Chemie 80, 734, 1949; COD 1538772). The relaxed volume is 1.1% larger."], "notes_on_the_results": {"notes": ["Relaxed LiZnP: space group F-43m, 3 atoms in the primitive cell, 16.26 Å³ per atom, 3.52 g/cm³", "Neighbours: Li has 4 P at 2.51 Å and 6 Zn at 2.90 Å [LiP₄ tetrahedron]. Zn has 4 P at 2.51 Å and 6 Li at 2.90 Å [ZnP₄ tetrahedron]. P has 4 Zn at 2.51 Å and 4 Li at 2.51 Å [PZn₄Li₄ cube].", "Formation energy: −0.555 eV per atom, from bcc Li (space group Im-3m), hcp Zn (space group P6_3/mmc) and black P (space group Cmce; measured enthalpies start from red P or else from white P, which lies higher).", "Magnetism: no moments survive from a start with parallel spins.", "Band gap (revPBE): 1.44 eV, indirect, from Γ to X. The least direct gap is 1.46 eV, at Γ."]}, "run_times": {"this_calculation": ["revPBE single point, 2 runs (3 atoms): 3 s (6×6×6 k-mesh, spin-polarised) and 3 s (9×9×9 k-mesh) on 4 vCPUs (AMD EPYC).", "revPBE relaxation (3 atoms, 6×6×6 k-mesh, 4 steps): 3 s on 4 vCPUs (AMD EPYC).", "revPBE single point with band energies, 2 runs (3 atoms, 6×6×6 k-mesh): 3 s (bands at 45 k-points) and 3 s (bands at 6 k-points) on 4 vCPUs (AMD EPYC).", "Together these used 60 vCPU-seconds."]}}